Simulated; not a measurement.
{"material": "amorphous Ge₄₃Ag₁₉Te₃₈", "nominal_atomic_percent": {"Ag": 19.0, "Ge": 43.0, "Te": 38.0}, "how_its_cells_were_made": "The learned potential PET-MAD-S 1.6 cooled 6 melts of about 100 atoms (starting temperature 900 to 1100 K) at 7.3 to 8.6 K/ps, under 1 GPa and with its pressure corrected to DFT's, to 45% of their starting temperature, and then to 300 K in a few ps. VASP, in r²SCAN+rVV10 without spin, then relaxed each glass's atoms and volume at 0 K. The melts were cooled under a load, which was chosen to bring six trial glasses near their measured densities. So fast a quench leaves more disorder than a real glass has, and the composition may really crystallise or unmix.", "cells": 6, "density": {"method": "The volume that VASP's r²SCAN+rVV10 gave after the learned potential's quench.", "known_error": "It was about 4% under the measured density in 32 chalcogenide glasses and films.", "g_per_cm3": 6.2}, "thermal_conductivity": {"method": "Calculated by the harmonic theory of Allen and Feldman, in r²SCAN+rVV10 without spin, by our plane-wave PAW DFT code. That relaxed each cell's atoms again at its volume, to 0.003 eV/Å, and found its force constants by perturbation theory, at 420 eV and Γ. They were interpolated to 4×4×4 wavevectors. The long-ranged forces of the Born charges are left out in every cell, where the filled and empty levels at that k-point, which may be a defect's, lie within 0.5 eV, and the levels there are smeared by 0.05 eV. A mode's diffusivity sums its couplings to the others by the heat flux, and we gave that sum's delta function a Gaussian's standard deviation of 0.32 to 0.35 meV, which is four spacings of the lower half of the modes. The modes have Bose–Einstein statistics, and the structure is frozen at every temperature. Anharmonicity, the long free paths of sound waves, any electrons' heat and a film's interfaces are left out.", "known_error": "It usually reads low, and it failed its check on changes. For about 35 chalcogenide glasses and films at room temperature, it gave a median of about 0.75 of the measured value, and 0.6 to 1.15 for eight in ten. Most bulk selenides read about 0.7, as did Ge₂Sb₂Te₅, the best-measured film, while one laboratory's films and two Te-rich glasses mostly read high. It followed the changes among bulk Ge–Ga–Se glasses, but among like tellurides it did worse than assuming none. Other temperatures are unchecked, and many such glasses soften or crystallise below 600 K.", "numerical_tests": "In tests on about ten chalcogenide cells, another k-point moved the value at 300 K by up to 4%, and the recommended 500 eV by about 1% at most. Leaving out the Born charges' forces lowered it by 2 to 6%. VASP's force constants, with our own sum, gave 7% more in one cell. Twice the atoms moved GeSe₂'s by −1 ± 3%.", "at_300_k_w_per_m_k": 0.187, "its_standard_error_over_the_cells": 0.002, "by_cell_at_300_k_w_per_m_k": {"1": 0.196, "2": 0.186, "3": 0.187, "4": 0.181, "5": 0.186, "6": 0.188}, "thermal_diffusivity_at_300_k_mm2_per_s": 0.125, "by_temperature_w_per_m_k": {"100 K": 0.173, "150 K": 0.181, "200 K": 0.185, "250 K": 0.186, "300 K": 0.187, "400 K": 0.188, "500 K": 0.189, "600 K": 0.189}}, "minimum_thermal_conductivity": {"method": "Cahill and Pohl's formula, for comparison, with the speeds of sound from Voigt's averages of VASP's r²SCAN+rVV10 elastic constants. For those a learned potential proposed how the ions follow a strain.", "known_error": "It reads high. For about 35 chalcogenides, the value at 300 K was a median 1.3 times the measured one, and 1.1 to 2.1 for eight in ten. Such cells' Young's moduli average about 14% under the measured ones, so the speeds are probably a little low.", "longitudinal_and_transverse_speeds_km_per_s": [2.96, 1.57], "at_300_k_w_per_m_k": 0.37, "at_high_temperature_w_per_m_k": 0.38}, "thermodynamics": {"method": "Our harmonic sums over the same r²SCAN+rVV10 modes of our DFT code, at constant volume.", "known_error": "They weren't checked against measurements. They leave out anharmonicity, expansion, the glass transition and the configurational entropy.", "heat_capacity_j_per_g_k": {"100 K": 0.194, "150 K": 0.22, "200 K": 0.232, "250 K": 0.238, "300 K": 0.241, "400 K": 0.244, "500 K": 0.246, "600 K": 0.247}, "vibrational_entropy_at_300_k_j_per_k_and_mole_of_atoms": 45.4, "zero_point_energy_mev_per_atom": 21.2}, "vibrations": {"method": "Our sums over the same harmonic r²SCAN+rVV10 modes and Allen–Feldman diffusivities of our DFT code, with the cells pooled. A participation ratio is 1 where all atoms share a mode's energy equally.", "known_error": "They weren't checked against measurements. In four cells of various glasses, VASP's wavenumbers agreed within about 5 cm⁻¹ (root mean square). So small a cell describes the lowest band poorly, and overstates a localised mode's participation ratio.", "columns": ["per cent of the modes", "their mean diffusivity in mm²/s", "per cent of the conductivity at 300 K", "their mean participation ratio at Γ"], "by_wavenumber_per_cm": {"0 to 20": [2.1, 0.481, 8.2, 0.18], "20 to 40": [10.1, 0.257, 21.4, 0.37], "40 to 60": [13.9, 0.216, 24.6, 0.49], "60 to 80": [13.7, 0.174, 19.5, 0.49], "80 to 100": [9.8, 0.124, 9.9, 0.41], "100 to 120": [8.1, 0.092, 6.0, 0.32], "120 to 140": [7.7, 0.062, 3.8, 0.27], "140 to 160": [7.4, 0.043, 2.5, 0.22], "160 to 180": [7.6, 0.031, 1.8, 0.18], "180 to 200": [6.8, 0.024, 1.2, 0.14], "200 to 220": [5.0, 0.018, 0.7, 0.1], "220 to 240": [3.5, 0.008, 0.2, 0.07], "240 to 260": [2.6, 0.004, 0.1, 0.05], "260 to 280": [1.4, 0.003, 0.0, 0.04], "280 to 300": [0.2, 0.0, 0.0, 0.03]}}, "run_times": ["r²SCAN+rVV10 relaxation, perturbation theory and Allen–Feldman sums in our DFT code, 6 runs (97 to 103 atoms): 2,856 to 3,628 s each on 16 vCPUs (AMD EPYC)."]}